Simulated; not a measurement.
{"formula": "Ce2PaNp3P6", "space_group": "C2/m", "property": "band gap", "method": {"name": "HSE06, without phonons or spin–orbit coupling", "program": "dft", "known_error": "In our tests HSE06 gave no result for about one crystal in 500."}, "notes": ["The remaining notes are on the crystal's structure and ground state.", "Few compounds of Pa have been made, so a missing competing phase is likelier than usual.", "r²SCAN leaves the 4f electron of trivalent Ce at the Fermi level, which can make an insulator a metal. A partly filled 4f shell has several states in r²SCAN, and a calculation can end in one that is up to 0.1 eV per atom above the lowest.", "A partly filled 5f shell has several states in r²SCAN, and a calculation can end in one that is up to 0.1 eV per atom above the lowest, with another gap and another ranking of the magnetic orders. In our tests, r²SCAN's volumes for metals with moments on uranium, plutonium or americium ran from 6% too small to 15% too large.", "The ground state's moments on neptunium are the spins alone, without the orbital moments that spin–orbit coupling brings. The real moments on neptunium, and their order, may be quite different, and in many such metals they vanish.", "r²SCAN can give a metal moments that are too large, or that the real one lacks, and can choose the wrong order."], "caution": "The crystal's structure or ground state is in some doubt; see the notes after the results.", "structure": {"cell": {"a": 7.112, "b": 12.308, "c": 7.064, "beta": 109.55}, "sites": [["Ce", "4g", 0, 0.3343, 0], ["Pa", "2a", 0, 0, 0], ["Np", "2d", 0, 0.5, 0.5], ["Np", "4h", 0, 0.1692, 0.5], ["P", "4i", 0.2381, 0, 0.7501], ["P", "8j", 0.2436, 0.1611, 0.2497]], "relaxed_in": "r²SCAN", "starting_structure": "a calculated one from the Alexandria database"}, "values": {"band_gap_eV": null}, "ground_state": {"method": "r²SCAN", "program": "dft", "energy_above_hull_meV_per_atom": 2, "band_gap_eV": 0.0, "magnetic_order": "ferrimagnetic", "kind_of_order_is_decided_in_this_method": false}, "notes_on_the_results": {"notes": ["HSE06 gave no result. The electrons did not reach self-consistency.", "The remaining notes are on the crystal's structure and ground state.", "Its opposed Ce and Np moments are equal, as in an antiferromagnet, and it counts as ferrimagnetic only because the cell that was calculated lacks the symmetry that relates their sites in the structure that is given.", "In its magnetic order, a distortion shifts atoms by up to 0.02 Å, which is averaged out in the structure that is given.", "Spin–orbit coupling, which is left out, splits the 5f bands of protactinium and neptunium, and DFT can miss strong correlation in them, so the real states at the Fermi level may be quite different."]}, "run_times": {"this_property": ["HSE06 single point with band energies, with its SCF unconverged, 6 runs (24 atoms, 24 k-points, bands at 8 k-points, spin-polarised): 4.8 to 14 min each on 32 vCPUs, summing to 48 min.", "PBEsol+U single point, with its SCF unconverged, 2 runs (24 atoms, 4 k-points, spin-polarised): 20 to 22 min each on 4 vCPUs (Intel Xeon).", "PBEsol+U single point, with its SCF unconverged (24 atoms, 4 k-points, spin-polarised): 26 min on 16 vCPUs (Intel Xeon).", "HSE06 single point, with its SCF unconverged, 2 runs (24 atoms, 24 k-points, spin-polarised): 14 to 15 min each on 32 vCPUs (Intel Xeon).", "PBEsol+U single point (24 atoms, 4 k-points, spin-polarised): 10 min on 4 vCPUs (Intel Xeon).", "Together these used 52 vCPU-hours."]}}